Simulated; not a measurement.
{"formula": "Sc3Zn", "space_group": "Imma", "property": "relaxed structure and formation energy", "method": {"name": "r²SCAN", "program": "dft", "known_error": "On alloys and other crystals with few anions or none in our tests, it missed measured formation enthalpies by 0.05 eV per atom and volumes by 1.5% on average. Its competing phases and elements may have used any of our builds. Put on one zero, their energies agreed within 0.13 meV per atom in nine of ten, but about one magnetic run in fifty ended in another state."}, "notes": ["A learned potential took the relaxation's first steps, and DFT finished it. No distortion of lower symmetry was looked for, except any that an order of spins or orbitals brings, so the crystal may be unstable against one.", "The hull is built from a list of measured and predicted phases of these elements, in the same method. Most of those were relaxed by a learned potential and then loosely by DFT, which in a few left the potential's cell as it was.", "In our tests the cohesive energies of 22 transition metals missed by 0.4 eV per atom on average, and a compound carries its elements' errors in proportion.", "The states at the Fermi level are averaged over about 0.1 eV.", "A label such as Sc1 counts that element's sites, in the structure's order.", "The formation energy is relative to hcp Sc (ferromagnetic in r²SCAN, unlike the real metal; the moments lower that metal by about 40 meV per Sc atom) and hcp Zn."], "caution": "Some of these results are doubtful; see the notes after them.", "values": {"formation_energy_eV_per_atom": -0.156, "energy_above_hull_meV_per_atom": 65, "cohesive_energy_eV_per_atom": 3.54, "band_gap_eV": 0.0, "states_at_fermi_level_per_eV_per_atom": 0.77, "unenhanced_sommerfeld_coefficient_mJ_per_K2_per_mol_of_atoms": 1.81, "density_g_per_cm3": 3.88, "volume_Å3_per_atom": 21.43, "magnetic_order": "ferromagnetic", "kind_of_order_is_decided_in_this_method": false, "net_moment_μB_per_formula_unit": 0.71, "dimensions_of_bonding": 3, "is_polar": false, "nearest_neighbours_Å": {"Sc–Zn": 2.64}, "neighbours": {"Sc1": "3 Zn (1 at 2.64 and 2 at 3.21 Å) and 8 Sc (4 at 3.17 and 4 at 3.18 Å)", "Sc2": "4 Zn (2 at 2.84 and 2 at 3.40 Å) and 9 Sc (8 at 3.16 to 3.21 and 1 at 3.61 Å)", "Zn": "11 Sc (5 at 2.64 to 2.84 and 6 at 3.21 to 3.40 Å)"}, "lowest_mixture_of_other_formulas": [{"formula": "Sc2Zn", "space_group": "Pnma", "share_of_atoms": 0.75, "formation_energy_eV_per_atom": -0.295, "structure_is_from": "OQMD"}, {"formula": "Sc", "share_of_atoms": 0.25}], "energy_above_that_mixture_meV_per_atom": 65}, "structure": {"cell": {"a": 6.31, "b": 8.716, "c": 6.235}, "sites": [["Sc", "4e", 0, 0.25, 0.0832], ["Sc", "8g", 0.25, 0.5427, 0.25], ["Zn", "4e", 0, 0.25, 0.5073]], "relaxed_in": "r²SCAN", "before_relaxation": {"source": "a calculated one from the Alexandria database", "space_group": "Imma", "cell": {"a": 6.34, "b": 8.678, "c": 6.258}, "sites": [["Sc", "4e", 0, 0.25, 0.079], ["Sc", "8g", 0.25, 0.5415, 0.25], ["Zn", "4e", 0, 0.25, 0.5056]]}}, "notes_on_the_results": {"notes": ["Another structure of this formula, one built by analogy with a form of Sc₃Hg, in space group P6_3/mmc, lies 20 meV per atom above the crystal.", "The magnetic order is undecided, since the lowest states are too close to rank with confidence. DFT often gives a metal weak moments that the real one lacks, so this one's may not be real."]}, "run_times": {"relaxation_and_ground_state": ["The learned potential PET-MAD, first guess at the structure, which DFT may not use (8 atoms): 12 s on 4 vCPUs (Intel Xeon).", "r²SCAN single point, 6 runs (8 atoms): from 10 s (300 k-points, light settings) to 46 s (300 k-points, spin-polarised, light settings) on 4 vCPUs (Intel Xeon), summing to 2.6 min.", "r²SCAN single point, 11 runs (spin-polarised): from 15 s (16 atoms, 150 k-points, light settings) to 55 s (16 atoms, 256 k-points) on 16 vCPUs, summing to 4.7 min.", "r²SCAN relaxation, 2 runs (spin-polarised): 28 s (8 atoms, 6×6×6 k-mesh, 6 steps) and 59 s (16 atoms, 256 k-points, 5 steps) on 16 vCPUs (Intel Xeon).", "r²SCAN single point with band energies (8 atoms, 8×8×8 k-mesh, bands at 225 k-points, spin-polarised): 21 s on 16 vCPUs (Intel Xeon).", "Together these used 1.9 vCPU-hours."]}}